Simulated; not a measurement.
{"formula": "Ga3AlSb4", "space_group": "P-43m", "property": "point defect", "of": {"defect": "Al on Ga's site"}, "method": {"name": "HSE06 supercell at one k-point, with the atoms held where r²SCAN+rVV10 left them after a search in PBEsol, and corrected for its size", "program": "VASP 6.6.1, with our DFT code for the band gap and the permittivities, and pydefect 0.10.1 for the correction", "known_error": "This sort of defect wasn't checked systematically, but donors' levels deeper than 0.1 eV were 0.3 eV from measured ones on average, and anion vacancies' 0.5 eV."}, "notes": ["Charges from +2 to −2 were calculated, in a supercell of 48 atoms whose images lie 10.6 Å apart. There, at one mean-value k-point, away from Γ, VASP relaxed twelve defect structures with PBEsol, and then, with r²SCAN+rVV10, the best at each charge that the defect held. A relaxation stops, often at its first step in the second functional, once it is predicted to gain under 4 meV more in the first or 8 meV in the second, and that gain is counted. One that runs out of steps may have up to 50 meV left. The size correction (after Kumagai and Oba) uses a static permittivity of 14.8.", "An electron that might trap itself beside it wasn't sought. Only the nearest neighbours are listed, so longer bonds may be left out.", "The remaining notes are on the crystal's structure and ground state.", "Without spin–orbit coupling, a narrow gap in r²SCAN+rVV10 of a compound of Sb, Te, Hg or Tl can be too wide as well as too narrow.", "With spin–orbit coupling a gap in r²SCAN+rVV10 is usually too narrow, so it needn't be nearer the real one than the gap without."], "structure": {"cell": {"a": 6.119}, "sites": [["Ga", "3c", 0, 0.5, 0.5], ["Al", "1a", 0, 0, 0], ["Sb", "4e", 0.2507, 0.2507, 0.2507]], "relaxed_in": "r²SCAN+rVV10", "starting_structure": "an ordered model of a disordered alloy, made by putting other elements into a structure from the Materials Project or the Crystallography Open Database and relaxing it with the learned potential PET-OMat"}, "values": {"host_band_gap_eV": 1.06, "stable_charges": [0], "transition_levels": []}, "ground_state": {"method": "r²SCAN+rVV10", "program": "our DFT code", "energy_above_hull_meV_per_atom": 2, "magnetic_order": "none"}, "notes_on_the_results": {"notes": ["VASP then ran HSE06 on one of the defect's structures and on the perfect cell, with the atoms held. Those are the states that were stable in r²SCAN or might become so, and the hybrid hasn't tested any other charge. The valence-band top is the perfect cell's highest level, moved by r²SCAN's step from its k-point to the true top, and the gap of 1.1 eV is HSE06's by our DFT code. These values leave out spin–orbit coupling, which narrows the ground state's gap by 0.22 eV.", "The defect is neutral at every Fermi level, with no level found in the gap. No positive state was found to be stable in the gap. No negative state was found to be stable in the gap.", "Counting from the valence-band top, the study from r²SCAN+rVV10's energies, in the same gap, has no level in the gap.", "At a charge of 0, it has 4 Sb at 2.66 Å, where Ga had 4 Sb at 2.65 Å."]}, "run_times": {"this_property": ["Our DFT code, r²SCAN single point, 2 runs (8 atoms): 6 s (54 k-points) and 10 s (256 k-points) on 4 vCPUs (AMD EPYC).", "Our DFT code, r²SCAN single point with band energies, 3 runs (8 atoms, 5×5×5 k-mesh): from 6 s (bands at 4 k-points) to 12 s (bands at 36 k-points) on 4 vCPUs (AMD EPYC), summing to 27 s.", "Our DFT code, HSE06 single point with band energies (8 atoms, 5×5×5 k-mesh, bands at 2 k-points): 44 s on 16 vCPUs (AMD EPYC).", "Our DFT code, r²SCAN DFPT Γ-point phonons, permittivity and Born charges with their ground state (8 atoms, 256 k-points, 256-point k-mesh for the density and further k-points of its own for the field's response): 49 s on 16 vCPUs (AMD EPYC).", "pydefect, finite-size charge corrections, 11 runs: 2 to 3 s each on 4 vCPUs (AMD EPYC), summing to 25 s.", "Its runs, timed or not, include those on the perfect crystal, and the semilocal search for the defect's structures."]}}